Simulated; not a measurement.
{"material": "GaAs/ZnSe₀.₈₁₂₅Te₀.₁₈₇₅ on GaAs(110)", "family": "junctions between semiconductors of different families", "design": {"substrate": "GaAs", "face": "110", "first": "GaAs", "second": "ZnSe0.8125Te0.1875"}, "junction": "GaAs/ZnSe₀.₈₁₂₅Te₀.₁₈₇₅ on GaAs(110)", "substrate": "GaAs", "face": "110", "method": "VASP. Each layer is strained to the substrate's lattice and relaxed in r²SCAN+rVV10. Its band edges are HSE06's, plus the shift that spin–orbit coupling gives the valence edge in r²SCAN. A superlattice of the two, relaxed in r²SCAN, lines them up. An alloy's conduction edge is the centre of its lowest unfolded valley. Its valence edge comes from the centre of its cell's three top levels, split again by the standard three-band formula, with its parents' calculated splitting under this strain and the cell's own strength of spin–orbit coupling.", "check_against_measurements": {"summary": "Against 14 measured junctions between families, the barrier for holes missed by 0.38 eV on average and by up to 0.75. Ten have germanium or its tin alloy as one side, six of them from one laboratory, and all ten steps came out too large in size. Only two join a III–V to a II–VI, and both came out about 0.2 eV too small. The other two, with silicon and copper chloride, came out 0.6 eV too small, and silicon-rich layers were left out of these rules after that was seen. Ten were measured on (001), where the offset depends on the interface's make-up, and all were calculated on (110). Barriers for electrons missed by 0.34 on average, their changes were no better than predicting none, and the gaps weren't scored.", "properties": {"barrier for holes": {"bar": "missed, with values 0.38 eV off on average against a bar of 0.34, though its error in a change is 0.17 where predicting no change has 0.49", "least_change_taken_as_resolved": "0.65 eV"}}, "failed": {"barrier for electrons": "an error in a change of 0.34 eV, against a bar of 0.17 and 0.33 for predicting no change"}}, "limits": "The atoms are at rest and the interfaces abrupt. Each layer is taken as coherent and uniform, whether or not it could be grown so. This method's gaps are mostly too small, by up to about 0.3 eV in cubic III–V compounds, 0.5 in cubic II–VI ones and 0.9 in ZnO, so it can close a narrow gap that is really open. Real interfaces between families mix and dope each other, which is left out. Against the centre of the top levels in cells of 256 atoms, in r²SCAN without spin–orbit coupling, an alloy's valence edge was mostly within 0.04 eV, but up to 0.12 too low in alloys of very unlike anions, whose highest, partly localised level lay up to 0.18 above it. The small cell also mixes the valleys, so the conduction edge can lie 0.3 eV above the cell's lowest level, and is then uncertain by about 0.1.", "definition": "A barrier is the step in energy that a carrier meets in passing from the first layer into the second, as the mean of the superlattice's two interfaces. For electrons it is the second layer's conduction edge less the first's, and for holes the first layer's valence edge less the second's.", "barriers_eV": {"HSE06": {"electrons": 0.15, "holes": 0.605}, "HSE06 with spin–orbit coupling": {"electrons": 0.15, "holes": 0.565}}, "alignment_as_calculated": "of type I, with both carriers in the first layer, though its smaller barrier is near enough to zero for the method's error to change the type", "first_layer": {"material": "GaAs", "cell": "four atoms", "unstrained_a_by_Vegards_law_A": 5.651, "mean_strain_in_plane_percent": 0.0, "strain_along_growth_axis_percent": -0.0, "mean_tensile_stress_in_plane_GPa": -0.0, "mean_bond_lengths_A": {"Ga–As": 2.447}, "band_gap_eV": {"HSE06": 1.412, "HSE06 with spin–orbit coupling": 1.304}, "HSE06_valleys_above_conduction_edge_eV": {"Γ": [-0.0], "L": [0.35, 0.35, 0.35, 0.35], "Δ": [0.62, 0.62, 0.62], "X": [0.65, 0.65, 0.65]}, "r2SCAN_splitting_of_top_two_valence_bands_eV": 0.0, "structure_before_relaxing": {"cell_A": [[3.996, 0.0, 0.0], [0.0, 5.651, 0.0], [0.0, 0.0, 3.996]], "symbols": ["Ga", "As", "Ga", "As"], "positions_A": [[0.0, 0.0, 0.999], [0.0, 1.413, 2.997], [1.998, 2.826, 2.997], [1.998, 4.238, 0.999]]}, "structure_after_relaxing": {"cell_A": [[3.996, 0.0, 0.0], [0.0, 5.651, 0.0], [0.0, 0.0, 3.996]], "symbols": ["Ga", "As", "Ga", "As"], "positions_A": [[0.0, 0.0, 0.999], [0.0, 1.413, 2.997], [1.998, 2.826, 2.997], [1.998, 4.238, 0.999]]}}, "second_layer": {"material": "ZnSe0.8125Te0.1875", "cell": "one special quasirandom structure of 32 atoms", "unstrained_a_by_Vegards_law_A": 5.73, "mean_strain_in_plane_percent": -1.38, "strain_along_growth_axis_percent": 1.09, "mean_tensile_stress_in_plane_GPa": -1.7, "mean_bond_lengths_A": {"Zn–Se": 2.444, "Zn–Te": 2.58}, "band_gap_eV": {"HSE06": 2.167, "HSE06 with spin–orbit coupling": 2.02}, "HSE06_valleys_above_conduction_edge_eV": {"Γ": [0.0], "L": [1.19, 1.19, 0.96, 0.96], "X": [1.27, 1.27, 1.11], "Δ": [1.38, 1.38, 1.21]}, "splitting_of_top_two_valence_bands_from_its_parents_under_this_strain_eV": 0.093, "small_cells_own_highest_level_above_the_valence_edge_eV": 0.115, "structure_before_relaxing": {"cell_A": [[7.992, 0.0, 0.0], [0.0, 11.302, 0.0], [0.0, 0.0, 8.171]], "symbols": ["Zn", "Se", "Zn", "Se", "Zn", "Se", "Zn", "Se", "Zn", "Se", "Zn", "Se", "Zn", "Se", "Zn", "Te", "Zn", "Se", "Zn", "Se", "Zn", "Se", "Zn", "Te", "Zn", "Se", "Zn", "Se", "Zn", "Se", "Zn", "Te"], "positions_A": [[0.0, 0.0, 1.021], [0.0, 1.413, 3.064], [1.998, 2.826, 3.064], [1.998, 4.238, 1.021], [0.0, 0.0, 5.107], [0.0, 1.413, 7.15], [1.998, 2.826, 7.15], [1.998, 4.238, 5.107], [0.0, 5.651, 1.021], [0.0, 7.064, 3.064], [1.998, 8.476, 3.064], [1.998, 9.889, 1.021], [0.0, 5.651, 5.107], [0.0, 7.064, 7.15], [1.998, 8.476, 7.15], [1.998, 9.889, 5.107], [3.996, 0.0, 1.021], [3.996, 1.413, 3.064], [5.994, 2.826, 3.064], [5.994, 4.238, 1.021], [3.996, 0.0, 5.107], [3.996, 1.413, 7.15], [5.994, 2.826, 7.15], [5.994, 4.238, 5.107], [3.996, 5.651, 1.021], [3.996, 7.064, 3.064], [5.994, 8.476, 3.064], [5.994, 9.889, 1.021], [3.996, 5.651, 5.107], [3.996, 7.064, 7.15], [5.994, 8.476, 7.15], [5.994, 9.889, 5.107]]}, "structure_after_relaxing": {"cell_A": [[7.992, 0.0, 0.0], [0.0, 11.302, 0.0], [0.0, 0.0, 8.192]], "symbols": ["Zn", "Se", "Zn", "Se", "Zn", "Se", "Zn", "Se", "Zn", "Se", "Zn", "Se", "Zn", "Se", "Zn", "Te", "Zn", "Se", "Zn", "Se", "Zn", "Se", "Zn", "Te", "Zn", "Se", "Zn", "Se", "Zn", "Se", "Zn", "Te"], "positions_A": [[0.012, -0.017, 1.024], [0.021, 1.428, 3.016], [1.998, 2.869, 3.054], [1.998, 4.226, 1.024], [0.001, 0.185, 5.12], [0.021, 1.428, 7.224], [1.998, 2.869, 7.186], [1.998, 4.224, 5.12], [0.006, 5.615, 1.024], [0.013, 7.021, 3.026], [1.998, 8.43, 2.969], [1.998, 9.877, 1.024], [0.087, 5.734, 5.12], [0.013, 7.021, 7.214], [1.998, 8.43, 7.271], [1.998, 9.875, 5.12], [3.984, -0.017, 1.024], [3.975, 1.428, 3.016], [5.994, 2.782, 2.968], [5.994, 4.231, 1.024], [3.995, 0.185, 5.12], [3.975, 1.428, 7.224], [5.994, 2.782, 7.272], [5.994, 4.219, 5.12], [3.99, 5.615, 1.024], [3.983, 7.021, 3.026], [5.994, 8.413, 2.981], [5.994, 9.879, 1.024], [3.909, 5.734, 5.12], [3.983, 7.021, 7.214], [5.994, 8.413, 7.259], [5.994, 9.877, 5.12]]}}, "superlattice_before_relaxing": {"cell_A": [[7.992, 0.0, 0.0], [0.0, 11.302, 0.0], [0.0, 0.0, 32.367]], "symbols": ["Ga", "As", "Ga", "As", "Ga", "As", "Ga", "As", "Ga", "As", "Ga", "As", "Ga", "As", "Ga", "As", "Ga", "As", "Ga", "As", "Ga", "As", "Ga", "As", "Ga", "As", "Ga", "As", "Ga", "As", "Ga", "As", "Ga", "As", "Ga", "As", "Ga", "As", "Ga", "As", "Ga", "As", "Ga", "As", "Ga", "As", "Ga", "As", "Ga", "As", "Ga", "As", "Ga", "As", "Ga", "As", "Ga", "As", "Ga", "As", "Ga", "As", "Ga", "As", "Zn", "Se", "Zn", "Se", "Zn", "Se", "Zn", "Se", "Zn", "Se", "Zn", "Se", "Zn", "Se", "Zn", "Te", "Zn", "Se", "Zn", "Se", "Zn", "Se", "Zn", "Te", "Zn", "Se", "Zn", "Se", "Zn", "Se", "Zn", "Te", "Zn", "Se", "Zn", "Se", "Zn", "Se", "Zn", "Se", "Zn", "Se", "Zn", "Se", "Zn", "Se", "Zn", "Te", "Zn", "Se", "Zn", "Se", "Zn", "Se", "Zn", "Te", "Zn", "Se", "Zn", "Se", "Zn", "Se", "Zn", "Te"], "positions_A": [[0.0, 0.0, 0.999], [0.0, 1.413, 2.997], [1.998, 2.826, 2.997], [1.998, 4.238, 0.999], [0.0, 0.0, 4.995], [0.0, 1.413, 6.993], [1.998, 2.826, 6.993], [1.998, 4.238, 4.995], [0.0, 0.0, 8.991], [0.0, 1.413, 10.989], [1.998, 2.826, 10.989], [1.998, 4.238, 8.991], [0.0, 0.0, 12.987], [0.0, 1.413, 14.984], [1.998, 2.826, 14.984], [1.998, 4.238, 12.987], [0.0, 5.651, 0.999], [0.0, 7.064, 2.997], [1.998, 8.476, 2.997], [1.998, 9.889, 0.999], [0.0, 5.651, 4.995], [0.0, 7.064, 6.993], [1.998, 8.476, 6.993], [1.998, 9.889, 4.995], [0.0, 5.651, 8.991], [0.0, 7.064, 10.989], [1.998, 8.476, 10.989], [1.998, 9.889, 8.991], [0.0, 5.651, 12.987], [0.0, 7.064, 14.984], [1.998, 8.476, 14.984], [1.998, 9.889, 12.987], [3.996, 0.0, 0.999], [3.996, 1.413, 2.997], [5.994, 2.826, 2.997], [5.994, 4.238, 0.999], [3.996, 0.0, 4.995], [3.996, 1.413, 6.993], [5.994, 2.826, 6.993], [5.994, 4.238, 4.995], [3.996, 0.0, 8.991], [3.996, 1.413, 10.989], [5.994, 2.826, 10.989], [5.994, 4.238, 8.991], [3.996, 0.0, 12.987], [3.996, 1.413, 14.984], [5.994, 2.826, 14.984], [5.994, 4.238, 12.987], [3.996, 5.651, 0.999], [3.996, 7.064, 2.997], [5.994, 8.476, 2.997], [5.994, 9.889, 0.999], [3.996, 5.651, 4.995], [3.996, 7.064, 6.993], [5.994, 8.476, 6.993], [5.994, 9.889, 4.995], [3.996, 5.651, 8.991], [3.996, 7.064, 10.989], [5.994, 8.476, 10.989], [5.994, 9.889, 8.991], [3.996, 5.651, 12.987], [3.996, 7.064, 14.984], [5.994, 8.476, 14.984], [5.994, 9.889, 12.987], [0.012, 11.285, 17.007], [0.021, 1.428, 19.0], [1.998, 2.869, 19.038], [1.998, 4.226, 17.007], [0.001, 0.185, 21.103], [0.021, 1.428, 23.207], [1.998, 2.869, 23.169], [1.998, 4.224, 21.103], [0.006, 5.615, 17.007], [0.013, 7.021, 19.009], [1.998, 8.43, 18.953], [1.998, 9.877, 17.007], [0.087, 5.734, 21.103], [0.013, 7.021, 23.198], [1.998, 8.43, 23.254], [1.998, 9.875, 21.103], [3.984, 11.285, 17.007], [3.975, 1.428, 19.0], [5.994, 2.782, 18.952], [5.994, 4.231, 17.007], [3.995, 0.185, 21.103], [3.975, 1.428, 23.207], [5.994, 2.782, 23.255], [5.994, 4.219, 21.103], [3.99, 5.615, 17.007], [3.983, 7.021, 19.009], [5.994, 8.413, 18.964], [5.994, 9.879, 17.007], [3.909, 5.734, 21.103], [3.983, 7.021, 23.198], [5.994, 8.413, 23.243], [5.994, 9.877, 21.103], [0.012, 11.285, 25.199], [0.021, 1.428, 27.192], [1.998, 2.869, 27.23], [1.998, 4.226, 25.199], [0.001, 0.185, 29.295], [0.021, 1.428, 31.399], [1.998, 2.869, 31.361], [1.998, 4.224, 29.295], [0.006, 5.615, 25.199], [0.013, 7.021, 27.201], [1.998, 8.43, 27.145], [1.998, 9.877, 25.199], [0.087, 5.734, 29.295], [0.013, 7.021, 31.39], [1.998, 8.43, 31.446], [1.998, 9.875, 29.295], [3.984, 11.285, 25.199], [3.975, 1.428, 27.192], [5.994, 2.782, 27.144], [5.994, 4.231, 25.199], [3.995, 0.185, 29.295], [3.975, 1.428, 31.399], [5.994, 2.782, 31.447], [5.994, 4.219, 29.295], [3.99, 5.615, 25.199], [3.983, 7.021, 27.201], [5.994, 8.413, 27.156], [5.994, 9.879, 25.199], [3.909, 5.734, 29.295], [3.983, 7.021, 31.39], [5.994, 8.413, 31.435], [5.994, 9.877, 29.295]]}, "superlattice_after_relaxing": {"cell_A": [[7.992, 0.0, 0.0], [0.0, 11.302, 0.0], [0.0, 0.0, 32.367]], "symbols": ["Ga", "As", "Ga", "As", "Ga", "As", "Ga", "As", "Ga", "As", "Ga", "As", "Ga", "As", "Ga", "As", "Ga", "As", "Ga", "As", "Ga", "As", "Ga", "As", "Ga", "As", "Ga", "As", "Ga", "As", "Ga", "As", "Ga", "As", "Ga", "As", "Ga", "As", "Ga", "As", "Ga", "As", "Ga", "As", "Ga", "As", "Ga", "As", "Ga", "As", "Ga", "As", "Ga", "As", "Ga", "As", "Ga", "As", "Ga", "As", "Ga", "As", "Ga", "As", "Zn", "Se", "Zn", "Se", "Zn", "Se", "Zn", "Se", "Zn", "Se", "Zn", "Se", "Zn", "Se", "Zn", "Te", "Zn", "Se", "Zn", "Se", "Zn", "Se", "Zn", "Te", "Zn", "Se", "Zn", "Se", "Zn", "Se", "Zn", "Te", "Zn", "Se", "Zn", "Se", "Zn", "Se", "Zn", "Se", "Zn", "Se", "Zn", "Se", "Zn", "Se", "Zn", "Te", "Zn", "Se", "Zn", "Se", "Zn", "Se", "Zn", "Te", "Zn", "Se", "Zn", "Se", "Zn", "Se", "Zn", "Te"], "positions_A": [[0.004, -0.012, 1.062], [-0.002, 1.475, 3.003], [1.998, 2.885, 3.004], [1.998, 4.262, 0.993], [0.0, 0.058, 5.005], [0.0, 1.471, 7.004], [1.998, 2.883, 7.006], [1.998, 4.294, 5.006], [0.0, 0.055, 9.001], [0.0, 1.469, 10.998], [1.998, 2.882, 11.006], [1.998, 4.293, 9.006], [0.001, 0.069, 13.003], [-0.002, 1.429, 15.025], [1.998, 2.805, 14.931], [1.998, 4.305, 13.005], [0.003, 5.633, 1.085], [-0.002, 7.139, 3.008], [1.998, 8.549, 3.032], [1.998, 9.912, 1.02], [0.0, 5.709, 5.001], [0.001, 7.118, 7.003], [1.998, 8.53, 7.016], [1.998, 9.949, 5.029], [0.0, 5.705, 9.001], [0.0, 7.118, 10.997], [1.998, 8.531, 11.0], [1.998, 9.945, 9.007], [-0.0, 5.721, 13.004], [-0.001, 7.088, 15.021], [1.998, 8.462, 14.909], [1.998, 9.957, 12.989], [3.992, -0.012, 1.062], [3.998, 1.475, 3.003], [5.994, 2.892, 3.033], [5.994, 4.264, 1.031], [3.996, 0.058, 5.005], [3.996, 1.471, 7.004], [5.994, 2.881, 7.016], [5.994, 4.297, 5.027], [3.995, 0.055, 9.001], [3.996, 1.469, 10.998], [5.994, 2.881, 11.0], [5.994, 4.295, 9.008], [3.995, 0.069, 13.003], [3.998, 1.429, 15.025], [5.994, 2.809, 14.91], [5.994, 4.306, 12.99], [3.993, 5.633, 1.085], [3.998, 7.139, 3.008], [5.994, 8.558, 3.017], [5.994, 9.911, 0.992], [3.996, 5.709, 5.001], [3.995, 7.118, 7.004], [5.994, 8.53, 7.012], [5.994, 9.949, 5.022], [3.996, 5.705, 9.001], [3.995, 7.118, 10.997], [5.994, 8.531, 11.002], [5.994, 9.945, 9.007], [3.996, 5.721, 13.004], [3.997, 7.088, 15.021], [5.994, 8.47, 14.921], [5.994, 9.959, 12.994], [0.008, 11.295, 16.966], [0.022, 1.376, 19.007], [1.998, 2.814, 19.039], [1.998, 4.188, 17.001], [-0.001, 0.129, 21.1], [0.019, 1.375, 23.197], [1.998, 2.813, 23.149], [1.998, 4.178, 21.095], [0.006, 5.633, 16.943], [0.016, 6.956, 19.008], [1.998, 8.366, 18.918], [1.998, 9.84, 16.97], [0.084, 5.686, 21.103], [0.013, 6.973, 23.191], [1.998, 8.383, 23.229], [1.998, 9.819, 21.07], [3.988, 11.295, 16.966], [3.974, 1.376, 19.007], [5.994, 2.728, 18.918], [5.994, 4.193, 16.96], [3.997, 0.129, 21.1], [3.976, 1.375, 23.197], [5.994, 2.734, 23.232], [5.994, 4.168, 21.074], [3.99, 5.633, 16.943], [3.98, 6.956, 19.008], [5.994, 8.339, 18.938], [5.994, 9.84, 16.996], [3.912, 5.686, 21.103], [3.983, 6.973, 23.191], [5.994, 8.364, 23.219], [5.994, 9.818, 21.072], [0.013, 11.232, 25.186], [0.02, 1.369, 27.182], [1.998, 2.808, 27.21], [1.998, 4.169, 25.181], [-0.001, 0.11, 29.278], [0.018, 1.398, 31.371], [1.998, 2.882, 31.39], [1.998, 4.161, 29.267], [0.008, 5.562, 25.187], [0.014, 6.965, 27.19], [1.998, 8.376, 27.13], [1.998, 9.822, 25.181], [0.085, 5.665, 29.277], [0.015, 6.986, 31.37], [1.998, 8.437, 31.502], [1.998, 9.805, 29.287], [3.983, 11.232, 25.186], [3.976, 1.369, 27.182], [5.994, 2.729, 27.129], [5.994, 4.177, 25.182], [3.998, 0.11, 29.278], [3.978, 1.398, 31.371], [5.994, 2.795, 31.505], [5.994, 4.152, 29.288], [3.988, 5.562, 25.187], [3.982, 6.965, 27.19], [5.994, 8.357, 27.132], [5.994, 9.825, 25.178], [3.911, 5.665, 29.277], [3.981, 6.986, 31.37], [5.994, 8.413, 31.477], [5.994, 9.803, 29.277]]}, "run_times": ["r²SCAN+rVV10 relaxation of a strained layer in VASP, 2 runs (4 to 32 atoms): 31 to 1,938 s each on 16 vCPUs (AMD EPYC).", "r²SCAN and HSE06 levels of a strained layer in VASP, 2 runs (4 to 32 atoms): 118 to 2,118 s each on 16 vCPUs (AMD EPYC).", "r²SCAN levels of a strained layer, without and with spin–orbit coupling, in VASP, 2 runs (4 to 32 atoms): 30 to 1,017 s each on 16 vCPUs (AMD EPYC, Intel Xeon).", "r²SCAN relaxation of the superlattice in VASP (128 atoms): 1,387 s on 60 vCPUs (Intel Xeon)."]}